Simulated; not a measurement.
{"formula": "LaTeCl", "space_group": "Pnma", "property": "effective masses", "method": {"name": "r²SCAN+rVV10 without spin–orbit coupling or phonons, as the bare bands' conductivity masses, averaged over each edge's carriers at 300 K", "program": "The DFT code and BoltzTraP2 26.3.1", "known_error": "In our tests against HSE06 with spin–orbit coupling, r²SCAN's mean masses were 8% off for the electrons of 12 semiconductors and 13% off for the holes of nine, which were mostly too light."}, "notes": ["A carrier's mass is the harmonic mean over directions.", "The distance to the next band is the least at one k-point, among the states within 0.1 eV of the edge.", "Spin–orbit coupling on its heavy atoms can change the masses markedly.", "The remaining notes are on the crystal's structure and ground state.", "The gap in r²SCAN+rVV10 is typically 20 to 30% too narrow, by our tests.", "With spin–orbit coupling a gap in r²SCAN+rVV10 is usually too narrow, so it needn't be nearer the real one than the gap without."], "values": {"electron_mass_mₑ": 0.54, "electron_masses_by_direction_mₑ": {"along b": 0.44, "along a": 0.52, "along c": 0.74}, "electron_density_of_states_mass_mₑ": 0.54, "effective_density_of_conduction_states_at_300_K_per_cm3": 9.9e+18, "conduction_bottom_at": "Γ", "distance_to_the_next_conduction_band_eV": 0.7, "hole_mass_mₑ": 0.93, "hole_masses_by_direction_mₑ": {"along c": 0.5, "along b": 1.1, "along a": 3.0}, "hole_density_of_states_mass_mₑ": 1.1, "effective_density_of_valence_states_at_300_K_per_cm3": 2.9e+19, "valence_top_at": "Γ", "distance_to_the_next_valence_band_eV": 0.16}, "structure": {"cell": {"a": 7.963, "b": 4.523, "c": 9.409}, "sites": [["La", "4c", 0.2379, 0.25, 0.1311], ["Te", "4c", 0.4621, 0.25, 0.8311], ["Cl", "4c", 0.3649, 0.25, 0.4404]], "relaxed_in": "r²SCAN+rVV10", "starting_structure": "a calculated one from the Materials Project"}, "ground_state": {"method": "r²SCAN+rVV10", "program": "dft", "energy_above_hull_meV_per_atom": 0, "magnetic_order": "none"}, "run_times": {"this_property": ["r²SCAN+rVV10 single point with band energies, 6 runs (12 atoms, 45 k-points): from 8 s (bands at 56 k-points) to 23 s (bands at 320 k-points) on 16 vCPUs (AMD EPYC), summing to 90 s.", "BoltzTraP2, band interpolation and Boltzmann transport (12 atoms, 5 bands, 398 irreducible k-points): 16 s on 4 vCPUs (AMD EPYC).", "Together these used 25 vCPU-minutes."]}}